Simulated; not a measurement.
{"series": "on bare Ir(111): TiL₄ dissociates at its bond to L", "what_changes": "the ligand L", "about": "These values are gathered from the members' own records, and the series may have further members that aren't given here. A pair of members is compared in the methods that have both. The methods disagree on it if two put it in opposite orders, each by more than any stated margin, and it's otherwise too close to tell if one is within that margin. Signs are counted likewise. A percentage is null where the mean size is within the margin. Agreement between methods doesn't show that they're right.", "quantities": [{"quantity": "the barrier from the lowest earlier minimum on the surface to the saddle, in eV", "methods_and_checks": ["Plane-wave PAW DFT on slabs in the DFT code, with no zero-point terms. A learned potential proposed the structures, r²SCAN+rVV10 converged them, and any other method is a single point on those. This sort of step missed our check against measurements. Against 10 barriers from the gas to the dissociation of H₂, CH₄ and NH₃ on elemental metals, derived from experiments, r²SCAN+rVV10 was off by 0.34 eV on average (55% of their mean size), and too low in 9. Of 24 differences over 0.3 eV between those cases, r²SCAN+rVV10 had the right sign in 24, and was off by 0.26 eV (35%) on average. Most of the references are for a rigid face, where ours relaxes. That of H₂ on Ru is on the way in from the gas, where ours is a later saddle. No precursor was checked. RPBE has no dispersion term, so can put a state that dispersion binds, as it does a large adsorbed molecule, far too high. The methods' agreement is therefore also counted without it."], "members": [{"member": "Cl", "note": "Its own record lists a doubt.", "r²SCAN+rVV10": 0.33, "rev-vdW-DF2": 0.33, "RPBE": 0.34}, {"member": "NMe₂", "note": "Its own record lists a doubt. Its saddle is very loose, or another motion's.", "r²SCAN+rVV10": 0.77, "rev-vdW-DF2": 0.62, "RPBE": 0.22}], "agreement": {"margin": 0.03, "all methods but RPBE": {"on_each_member's_sign": {"agree": 2, "disagree": 0}, "on_each_pair's_order": {"agree": 1, "disagree": 0}}, "all methods": {"on_each_member's_sign": {"agree": 2, "disagree": 0}, "on_each_pair's_order": {"agree": 0, "disagree": 1}}, "rev-vdW-DF2 against r²SCAN+rVV10": {"on_each_member's_sign": {"agree": 2, "disagree": 0}, "on_each_pair's_order": {"agree": 1, "disagree": 0}, "mean_difference": -0.075, "mean_absolute_difference_as_percent_of_the_mean_size": 13.6, "mean_absolute_difference_in_changes_between_members_as_percent_of_their_mean_size": 34.1}, "RPBE against r²SCAN+rVV10": {"on_each_member's_sign": {"agree": 2, "disagree": 0}, "on_each_pair's_order": {"agree": 0, "disagree": 1}, "mean_difference": -0.27, "mean_absolute_difference_as_percent_of_the_mean_size": 50.9, "mean_absolute_difference_in_changes_between_members_as_percent_of_their_mean_size": 127.3}}}, {"quantity": "the largest rise on the whole way from the reactants to the products, any desorption included, in eV", "methods_and_checks": ["Plane-wave PAW DFT on slabs in the DFT code, with no zero-point terms. A learned potential proposed the structures, r²SCAN+rVV10 converged them, and any other method is a single point on those. This sort of step missed our check against measurements. Against 10 barriers from the gas to the dissociation of H₂, CH₄ and NH₃ on elemental metals, derived from experiments, r²SCAN+rVV10 was off by 0.34 eV on average (55% of their mean size), and too low in 9. Of 24 differences over 0.3 eV between those cases, r²SCAN+rVV10 had the right sign in 24, and was off by 0.26 eV (35%) on average. Most of the references are for a rigid face, where ours relaxes. That of H₂ on Ru is on the way in from the gas, where ours is a later saddle. No precursor was checked. RPBE has no dispersion term, so can put a state that dispersion binds, as it does a large adsorbed molecule, far too high. The methods' agreement is therefore also counted without it."], "members": [{"member": "Cl", "note": "Its own record lists a doubt.", "r²SCAN+rVV10": 0.33, "rev-vdW-DF2": 0.33, "RPBE": 0.34}, {"member": "NMe₂", "note": "Its own record lists a doubt. Its saddle is very loose, or another motion's.", "r²SCAN+rVV10": 0.77, "rev-vdW-DF2": 0.62, "RPBE": 0.93}], "agreement": {"margin": 0.03, "all methods but RPBE": {"on_each_member's_sign": {"agree": 2, "disagree": 0}, "on_each_pair's_order": {"agree": 1, "disagree": 0}}, "all methods": {"on_each_member's_sign": {"agree": 2, "disagree": 0}, "on_each_pair's_order": {"agree": 1, "disagree": 0}}, "rev-vdW-DF2 against r²SCAN+rVV10": {"on_each_member's_sign": {"agree": 2, "disagree": 0}, "on_each_pair's_order": {"agree": 1, "disagree": 0}, "mean_difference": -0.075, "mean_absolute_difference_as_percent_of_the_mean_size": 13.6, "mean_absolute_difference_in_changes_between_members_as_percent_of_their_mean_size": 34.1}, "RPBE against r²SCAN+rVV10": {"on_each_member's_sign": {"agree": 2, "disagree": 0}, "on_each_pair's_order": {"agree": 1, "disagree": 0}, "mean_difference": 0.085, "mean_absolute_difference_as_percent_of_the_mean_size": 15.5, "mean_absolute_difference_in_changes_between_members_as_percent_of_their_mean_size": 34.1}}}, {"quantity": "the saddle's energy from the gas, in eV", "methods_and_checks": ["Plane-wave PAW DFT on slabs in the DFT code, with no zero-point terms. A learned potential proposed the structures, r²SCAN+rVV10 converged them, and any other method is a single point on those. This sort of step missed our check against measurements. Against 10 barriers from the gas to the dissociation of H₂, CH₄ and NH₃ on elemental metals, derived from experiments, r²SCAN+rVV10 was off by 0.34 eV on average (55% of their mean size), and too low in 9. Of 24 differences over 0.3 eV between those cases, r²SCAN+rVV10 had the right sign in 24, and was off by 0.26 eV (35%) on average. Most of the references are for a rigid face, where ours relaxes. That of H₂ on Ru is on the way in from the gas, where ours is a later saddle. No precursor was checked. RPBE has no dispersion term, so can put a state that dispersion binds, as it does a large adsorbed molecule, far too high. The methods' agreement is therefore also counted without it."], "members": [{"member": "Cl", "note": "Its own record lists a doubt.", "r²SCAN+rVV10": -2.03, "rev-vdW-DF2": -1.49, "RPBE": 0.31}, {"member": "NMe₂", "note": "Its own record lists a doubt. Its saddle is very loose, or another motion's.", "r²SCAN+rVV10": -2.88, "rev-vdW-DF2": -2.22, "RPBE": 0.93}], "agreement": {"margin": 0.03, "all methods but RPBE": {"on_each_member's_sign": {"agree": 2, "disagree": 0}, "on_each_pair's_order": {"agree": 1, "disagree": 0}}, "all methods": {"on_each_member's_sign": {"agree": 0, "disagree": 2}, "on_each_pair's_order": {"agree": 0, "disagree": 1}}, "rev-vdW-DF2 against r²SCAN+rVV10": {"on_each_member's_sign": {"agree": 2, "disagree": 0}, "on_each_pair's_order": {"agree": 1, "disagree": 0}, "mean_difference": 0.6, "mean_absolute_difference_as_percent_of_the_mean_size": 24.4, "mean_absolute_difference_in_changes_between_members_as_percent_of_their_mean_size": 14.1}, "RPBE against r²SCAN+rVV10": {"on_each_member's_sign": {"agree": 0, "disagree": 2}, "on_each_pair's_order": {"agree": 0, "disagree": 1}, "mean_difference": 3.08, "mean_absolute_difference_as_percent_of_the_mean_size": 125.3, "mean_absolute_difference_in_changes_between_members_as_percent_of_their_mean_size": 172.9}}}, {"quantity": "the adsorption energy, in eV", "methods_and_checks": ["Plane-wave PAW DFT on slabs in the DFT code, with no zero-point terms. A learned potential proposed the structures, r²SCAN+rVV10 converged them, and any other method is a single point on those. This sort of step missed our check against measurements. Against 10 barriers from the gas to the dissociation of H₂, CH₄ and NH₃ on elemental metals, derived from experiments, r²SCAN+rVV10 was off by 0.34 eV on average (55% of their mean size), and too low in 9. Of 24 differences over 0.3 eV between those cases, r²SCAN+rVV10 had the right sign in 24, and was off by 0.26 eV (35%) on average. Most of the references are for a rigid face, where ours relaxes. That of H₂ on Ru is on the way in from the gas, where ours is a later saddle. No precursor was checked. RPBE has no dispersion term, so can put a state that dispersion binds, as it does a large adsorbed molecule, far too high. The methods' agreement is therefore also counted without it."], "members": [{"member": "Cl", "note": "Its own record lists a doubt.", "r²SCAN+rVV10": -2.37, "rev-vdW-DF2": -1.81, "RPBE": -0.03}, {"member": "NMe₂", "note": "Its own record lists a doubt.", "r²SCAN+rVV10": -3.65, "rev-vdW-DF2": -2.84, "RPBE": 0.71}], "agreement": {"margin": 0.03, "all methods but RPBE": {"on_each_member's_sign": {"agree": 2, "disagree": 0}, "on_each_pair's_order": {"agree": 1, "disagree": 0}}, "all methods": {"on_each_member's_sign": {"agree": 0, "disagree": 1, "too_close_to_tell": 1}, "on_each_pair's_order": {"agree": 0, "disagree": 1}}, "rev-vdW-DF2 against r²SCAN+rVV10": {"on_each_member's_sign": {"agree": 2, "disagree": 0}, "on_each_pair's_order": {"agree": 1, "disagree": 0}, "mean_difference": 0.685, "mean_absolute_difference_as_percent_of_the_mean_size": 22.8, "mean_absolute_difference_in_changes_between_members_as_percent_of_their_mean_size": 19.5}, "RPBE against r²SCAN+rVV10": {"on_each_member's_sign": {"agree": 0, "disagree": 1, "too_close_to_tell": 1}, "on_each_pair's_order": {"agree": 0, "disagree": 1}, "mean_difference": 3.35, "mean_absolute_difference_as_percent_of_the_mean_size": 111.3, "mean_absolute_difference_in_changes_between_members_as_percent_of_their_mean_size": 157.8}}}, {"quantity": "the reaction energy, in eV", "methods_and_checks": ["Plane-wave PAW DFT on slabs in the DFT code, with no zero-point terms. A learned potential proposed the structures, r²SCAN+rVV10 converged them, and any other method is a single point on those. This sort of step missed our check against measurements. Against 10 barriers from the gas to the dissociation of H₂, CH₄ and NH₃ on elemental metals, derived from experiments, r²SCAN+rVV10 was off by 0.34 eV on average (55% of their mean size), and too low in 9. Of 24 differences over 0.3 eV between those cases, r²SCAN+rVV10 had the right sign in 24, and was off by 0.26 eV (35%) on average. Most of the references are for a rigid face, where ours relaxes. That of H₂ on Ru is on the way in from the gas, where ours is a later saddle. No precursor was checked. RPBE has no dispersion term, so can put a state that dispersion binds, as it does a large adsorbed molecule, far too high. The methods' agreement is therefore also counted without it."], "members": [{"member": "Cl", "note": "Its own record lists a doubt.", "r²SCAN+rVV10": -2.26, "rev-vdW-DF2": -1.67, "RPBE": 0.12}, {"member": "NMe₂", "note": "Its own record lists a doubt.", "r²SCAN+rVV10": -3.97, "rev-vdW-DF2": -3.12, "RPBE": 0.51}], "agreement": {"margin": 0.03, "all methods but RPBE": {"on_each_member's_sign": {"agree": 2, "disagree": 0}, "on_each_pair's_order": {"agree": 1, "disagree": 0}}, "all methods": {"on_each_member's_sign": {"agree": 0, "disagree": 2}, "on_each_pair's_order": {"agree": 0, "disagree": 1}}, "rev-vdW-DF2 against r²SCAN+rVV10": {"on_each_member's_sign": {"agree": 2, "disagree": 0}, "on_each_pair's_order": {"agree": 1, "disagree": 0}, "mean_difference": 0.72, "mean_absolute_difference_as_percent_of_the_mean_size": 23.1, "mean_absolute_difference_in_changes_between_members_as_percent_of_their_mean_size": 15.2}, "RPBE against r²SCAN+rVV10": {"on_each_member's_sign": {"agree": 0, "disagree": 2}, "on_each_pair's_order": {"agree": 0, "disagree": 1}, "mean_difference": 3.43, "mean_absolute_difference_as_percent_of_the_mean_size": 110.1, "mean_absolute_difference_in_changes_between_members_as_percent_of_their_mean_size": 122.8}}}]}